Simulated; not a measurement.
{"material": "amorphous Zn₄₆In₃₁Zr₂₃ oxide", "nominal_atomic_percent": {"In": 13.0, "O": 58.07, "Zn": 19.29, "Zr": 9.64}, "how_its_cells_were_made": "The learned potential PET-MAD-S 1.6 cooled 6 melts of about 102 atoms (starting temperature 3300 to 3900 K) at 72 to 86 K/ps, with its pressure corrected to DFT's, to 45% of their starting temperature, and then to 300 K in a few ps. VASP, in r²SCAN+rVV10 without spin, then relaxed each glass's atoms and volume at 0 K. Springs kept the hot anions from pairing. So fast a quench leaves more disorder than a real glass has, and the composition may really crystallise or unmix.", "cell": "Number 6 of 6. One cell's values scatter about the glass's.", "atoms_in_the_cell": {"In": 14, "O": 61, "Zn": 20, "Zr": 10}, "structure": {"method": "A learned potential's quench, last relaxed in r²SCAN+rVV10 by our DFT code.", "cubic_cell_side_angstrom": 10.96, "positions_angstrom": {"In": [[8.31, 0.99, 2.77], [4.83, 9.21, 9.87], [5.95, 7.74, 4.95], [8.46, 5.91, 2.3], [10.61, 1.62, 8.9], [6.92, 8.99, 1.96], [2.92, 5.47, 5.22], [7.71, 0.28, 10.22], [8.66, 3.79, 9.5], [6.87, 10.93, 5.54], [3.51, 2.5, 6.43], [9.18, 9.03, 4.63], [6.23, 3.28, 4.24], [10.56, 9.64, 1.93]], "O": [[6.21, 7.68, 9.45], [7.61, 1.74, 4.76], [4.19, 3.42, 4.71], [6.18, 10.27, 0.47], [9.01, 2.83, 2.25], [0.73, 0.88, 7.27], [4.5, 4.75, 8.08], [5.23, 5.04, 0.13], [10.68, 8.07, 3.37], [3.51, 7.52, 9.43], [7.41, 10.04, 3.67], [10.5, 5.54, 1.61], [6.2, 1.93, 2.39], [0.32, 8.62, 0.25], [1.87, 6.95, 6.58], [2.48, 1.38, 4.88], [7.16, 6.91, 6.6], [10.7, 3.28, 10.12], [0.54, 8.76, 8.22], [2.96, 9.11, 4.7], [8.91, 8.01, 8.78], [7.99, 7.53, 1.01], [9.51, 10.82, 9.19], [0.72, 1.9, 3.07], [7.7, 2.3, 10.67], [7.9, 7.3, 4.03], [3.87, 4.38, 2.41], [3.48, 9.94, 8.28], [10.32, 2.58, 5.24], [2.24, 6.97, 3.73], [8.56, 9.98, 6.42], [4.58, 10.41, 3.03], [7.13, 5.11, 8.88], [6.67, 4.7, 2.75], [5.03, 0.96, 5.92], [2.71, 4.05, 10.16], [1.39, 3.81, 1.6], [7.98, 4.91, 0.41], [1.34, 0.91, 10.21], [9.64, 5.77, 9.54], [0.4, 9.92, 5.52], [4.88, 6.0, 4.96], [10.07, 5.13, 6.91], [1.4, 4.29, 4.24], [3.65, 9.84, 0.58], [5.27, 7.78, 2.76], [5.12, 2.17, 10.94], [9.96, 10.89, 3.64], [9.47, 5.05, 3.98], [3.77, 1.73, 8.29], [2.16, 4.1, 6.81], [2.63, 7.03, 1.25], [10.1, 7.51, 5.98], [5.79, 9.29, 6.24], [1.64, 9.92, 2.39], [7.32, 4.26, 5.83], [1.15, 6.2, 9.32], [8.75, 10.5, 1.17], [6.41, 10.39, 8.75], [8.88, 2.39, 7.99], [3.03, 1.5, 1.68]], "Zn": [[10.37, 10.15, 7.28], [8.6, 2.73, 6.17], [5.03, 5.82, 2.88], [2.54, 8.29, 7.89], [4.95, 6.11, 9.49], [0.4, 4.0, 6.02], [2.24, 0.43, 8.51], [3.25, 5.14, 0.74], [1.99, 10.92, 0.77], [7.27, 8.73, 7.68], [10.21, 9.18, 9.81], [0.96, 6.6, 2.3], [3.81, 10.82, 4.8], [6.17, 5.21, 7.16], [0.13, 5.12, 10.74], [1.9, 7.67, 10.54], [2.49, 5.05, 8.48], [1.56, 2.71, 0.03], [4.97, 0.17, 7.71], [4.35, 3.19, 9.5]], "Zr": [[6.46, 3.55, 0.88], [10.6, 6.85, 8.04], [0.46, 0.93, 4.84], [10.64, 3.68, 2.87], [2.65, 2.91, 3.12], [1.14, 8.13, 5.05], [4.84, 0.68, 1.38], [3.3, 8.72, 2.62], [7.84, 6.64, 10.07], [8.69, 5.92, 5.6]]}}, "density": {"method": "The volume that VASP's r²SCAN+rVV10 gave after the learned potential's quench.", "known_error": "It was 4% from the measured density (root mean square) in 45 oxide glasses and dense films.", "g_per_cm3": 6.06}, "thermal_conductivity": {"method": "Calculated by the harmonic theory of Allen and Feldman, in r²SCAN+rVV10 without spin, by our plane-wave PAW DFT code. That relaxed the cell's atoms again at its volume, to 0.003 eV/Å, and found its force constants by perturbation theory, at 500 eV and Γ. They were interpolated to 4×4×4 wavevectors, with the long-ranged forces of the Born charges. A mode's diffusivity sums its couplings to the others by the heat flux, and we gave that sum's delta function a Gaussian's standard deviation of 0.94 meV, which is four spacings of the lower half of the modes. The modes have Bose–Einstein statistics, and the structure is frozen at every temperature. Anharmonicity, the long free paths of sound waves, any electrons' heat and a film's interfaces are left out.", "known_error": "It usually reads low, and it failed its check on films. For about 55 bulk oxide glasses at room temperature, it gave a median 0.8 of the measured value, and 0.65 to 1.1 for eight in ten. About a quarter of those were measured as diffusivities, which we multiplied by our own heat capacities. For 19 oxide and nitride films the median was 0.8 too, but that range was 0.5 to 1.6, and it predicted the changes between one laboratory's films no better than assuming none. In–Zn and In–Ga–Zn oxides read 0.45 to 0.75, and no oxide of Hf or Zr could be checked. Other temperatures are nearly unchecked, and the cold values can be much lower still, as Si₃N₄'s was at 100 K.", "at_300_k_w_per_m_k": 0.884, "along_x_y_and_z_at_300_k_w_per_m_k": [0.871, 0.917, 0.864], "by_temperature_w_per_m_k": {"100 K": 0.481, "150 K": 0.643, "200 K": 0.755, "250 K": 0.832, "300 K": 0.884, "400 K": 0.947, "500 K": 0.981, "600 K": 1.0}}, "dielectric_response": {"method": "Perturbation theory in r²SCAN+rVV10 by our DFT code, on a shifted 2×2×2 mesh, with the ions' part from the harmonic modes at Γ. One soft mode can dominate that part in a cell.", "known_error": "These weren't themselves checked against measurements. In 356 oxide cells both constants were a median 2% above those of a method in VASP, whose static constant erred by about 25% against measured oxides. That one was 1.6 to 1.8 times too high for five of nine films with much La or Zr, and only 0.4 to 0.6 of the four highest measured constants, those of Nb₂O₅, SrTa₂O₆, LaLuO₃ and a bismuth borate.", "electronic_dielectric_constant": 4.42, "static_dielectric_constant": 18.6, "mean_born_charges_e": {"In": 3.29, "O": -2.27, "Zn": 2.17, "Zr": 4.91}}, "run_times": ["r²SCAN+rVV10 relaxation, perturbation theory with a field and Allen–Feldman sums in our DFT code (105 atoms): 1,026 s on 16 vCPUs (AMD EPYC)."]}